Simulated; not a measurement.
{"formula": "In2TeO6", "space_group": "P321", "property": "Seebeck coefficient against doping and temperature", "of": {"carriers": "holes"}, "method": {"name": "Boltzmann equation at a constant relaxation time, on HSE06's bands with spin–orbit coupling, as our own script fitted them to its levels and r²SCAN's", "program": "The DFT code and BoltzTraP2 26.3.1", "known_error": "In our only tests with gaps over 1 eV in r²SCAN, on three oxides and TiCoSb, whose gaps reach 2.2 eV, it fell short of all 14 measured coefficients, typically by a third."}, "notes": ["BoltzTraP2 interpolated the bands from 53 k-points that symmetry leaves distinct, and misses further points near the edges by about 5 meV.", "Each mass is that of one parabolic band with as many holes and the same conductivity or Seebeck coefficient.", "The values without an axis are for grains of all orientations side by side.", "While one sign of carrier conducts, the coefficient depends on how the relaxation time changes with energy, and not on its length. The second set of values has scattering in proportion to the density of states, which in doped crystals missed measurements by more, nearly always falling short, and sometimes had the wrong sign.", "Doping only moves the Fermi level in the static crystal's bands, which is crude at 10²¹ per cm³. Phonon drag and polarons are left out, and whether the crystal can be so doped or so heated isn't calculated.", "The remaining notes are on the crystal's structure and ground state.", "The gap of an oxide of Zn, Cd, In or tetravalent Sn in r²SCAN is often half the real one."], "caution": "Some of these results are doubtful; see the notes after them.", "values": {"net_doping_per_cm3": [1e+18, 1e+19, 1e+20, 1e+21], "seebeck_coefficient_microvolt_per_K": {"300 K": [724, 526, 333, 160], "600 K": [818, 620, 422, 228], "900 K": [858, 659, 461, 264]}, "seebeck_coefficient_with_scattering_by_density_of_states_microvolt_per_K": {"300 K": [587, 390, 199, 57], "600 K": [728, 530, 333, 150], "900 K": [797, 599, 401, 210]}, "seebeck_coefficient_by_axis_microvolt_per_K": {"a": {"300 K": [718, 521, 327, 154], "600 K": [815, 617, 419, 225], "900 K": [858, 659, 461, 264]}, "c": {"300 K": [734, 536, 343, 172], "600 K": [823, 624, 426, 231], "900 K": [858, 660, 461, 263]}}, "conductivity_over_relaxation_time_1e18_per_ohm_m_s": {"300 K": [0.0064, 0.064, 0.62, 5.0], "600 K": [0.0035, 0.035, 0.35, 3.2], "900 K": [0.0024, 0.024, 0.24, 2.3]}, "conductivity_over_relaxation_time_by_axis_1e18_per_ohm_m_s": {"a": {"300 K": [0.0063, 0.063, 0.6, 4.8], "600 K": [0.0033, 0.033, 0.33, 3.0], "900 K": [0.0023, 0.023, 0.23, 2.1]}, "c": {"300 K": [0.0066, 0.066, 0.64, 5.4], "600 K": [0.0039, 0.039, 0.38, 3.6], "900 K": [0.0027, 0.027, 0.27, 2.6]}}, "fermi_level_below_the_valence_band_top_eV": {"300 K": [-0.15, -0.09, -0.03, 0.04], "600 K": [-0.38, -0.26, -0.14, -0.01], "900 K": [-0.63, -0.45, -0.27, -0.08]}, "conductivity_mass_in_electron_masses": {"300 K": [4.4, 4.4, 4.6, 5.7], "600 K": [8.0, 8.0, 8.1, 8.8], "900 K": [12, 12, 12, 12]}, "seebeck_mass_in_electron_masses": {"300 K": [6.0, 6.0, 6.1, 6.7], "600 K": [6.2, 6.2, 6.2, 6.1], "900 K": [5.6, 5.6, 5.6, 5.5]}, "highest_power_factor_over_relaxation_time_1e10_W_per_m_K2_s": {"300 K": 13, "600 K": 16, "900 K": 16}, "doping_at_that_power_factor_per_cm3": {"300 K": 9e+20, "600 K": 1e+21, "900 K": 1e+21}, "seebeck_coefficient_at_that_power_factor_microvolt_per_K": {"300 K": 166, "600 K": 228, "900 K": 264}, "gap_of_these_bands_eV": 3.09}, "structure": {"cell": {"a": 8.923, "c": 4.845}, "sites": [["In", "3e", 0.3698, 0, 0], ["In", "3f", 0.7065, 0, 0.5], ["Te", "1a", 0, 0, 0], ["Te", "2d", "1/3", "2/3", 0.4913], ["O", "6g", 0.0864, 0.2059, 0.2194], ["O", "6g", 0.1285, 0.5887, 0.2677], ["O", "6g", 0.2206, 0.46, 0.7148]], "relaxed_in": "r²SCAN", "starting_structure": "a calculated one from the Materials Project"}, "ground_state": {"method": "r²SCAN", "program": "dft", "energy_above_hull_meV_per_atom": 0, "magnetic_order": "none"}, "notes_on_the_results": {"notes": ["The bands are r²SCAN's, corrected by a fit to HSE06's own levels at 48 k-points. Near the edges the fit misses a point that is left out of it by about 8 meV, on average.", "The bands have a gap of 3.09 eV, against a gap of 2.05 eV in r²SCAN with spin–orbit coupling.", "Within 0.3 eV of their top, the valence bands have maxima at Γ (one valley), at a point near k = (0, 0, 0.29) (2 valleys, 0.03 eV lower), at a point near k = (0, 0, 0.13) (2 valleys, in one spin–orbit branch, 0.06 eV lower), at a point near k = (0, 0, 0.04) (2 valleys, in one spin–orbit branch, 0.09 eV lower) and further off at other points. Here k is in the reciprocal axes of the conventional cell. Near the valence band's top the fit misses one of HSE06's own levels by 25 meV, so a valley there may be only the fit's, and the holes' masses and coefficients may be well off. Valleys with a barrier of under 15 meV between them count as one. Where the coupling parts the spins, a valley that is named for a point may lie beside it.", "The highest power factor is sought among the dopings of 10¹⁷ to 10²¹ per cm³ that give the coefficient the carriers' own sign, and leave the Fermi level within 0.5 eV of the gap. At 600 and 900 K it is still rising at one of those limits.", "The remaining notes are on the crystal's structure and ground state.", "An estimate puts this formula's other structure higher. It rests on a stored DFT result in the DFT code's r²SCAN+rVV10, shifted by a fit to the scale of the DFT code's r²SCAN. Only the shift depends on a structure that a learned potential relaxed."]}, "run_times": {"this_property": ["r²SCAN+SOC single point with band energies, 5 runs (27 atoms, 36 k-points): from 21 s (bands at 5 k-points) to 59 s (bands at 48 k-points) on 16 vCPUs (AMD EPYC), summing to 3.0 min.", "Gaussian-process model of a hybrid's correction to the bands, 4 runs: 1 to 2 s each on 4 vCPUs (AMD EPYC), summing to 5 s.", "HSE06+SOC single point with band energies, 7 runs (27 atoms, 16 k-points, bands at 6 k-points, light settings): 2.8 to 3.9 min each on 32 vCPUs (AMD EPYC), summing to 23 min.", "BoltzTraP2, band interpolation and Boltzmann transport (27 atoms, 40 bands, 53 irreducible k-points): 8 s on 4 vCPUs (AMD EPYC).", "BoltzTraP2, band interpolation and search for valleys (27 atoms, 40 bands, 53 irreducible k-points): 3 s on 4 vCPUs (AMD EPYC).", "Together these used 13 vCPU-hours."]}}